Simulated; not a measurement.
{"formula": "Ba3NpS6", "space_group": "R-3c", "property": "band gap", "method": {"name": "HSE06, without phonons or spin–orbit coupling", "program": "dft", "known_error": "We have no test on such magnets, and in our tests on four magnetic dioxides of actinides HSE06 missed the measured gap by 0.3 eV on average."}, "notes": ["Spin–orbit coupling, which is left out, splits a partly filled f shell, and may change this gap markedly.", "Coordinates of k are in the reciprocal axes of the conventional cell.", "The remaining notes are on the crystal's structure and ground state.", "A partly filled 5f shell has several states in r²SCAN, and a calculation can end in one that is up to 0.1 eV per atom above the lowest, with another gap and another ranking of the magnetic orders.", "The ground state's moments on neptunium are the spins alone, without the orbital moments that spin–orbit coupling brings. The real moments on neptunium, and their order, may be quite different, or they may vanish.", "r²SCAN puts the filled 5f levels of neptunium too high and the empty ones too low, so the real gap may be much wider than r²SCAN's.", "r²SCAN+rVV10 can choose the wrong magnetic order, or give one to a crystal that really has none."], "values": {"band_gap_eV": 1.56, "gap_type": "direct", "valence_top_at": "zone-boundary point k = (0.5, 0.5, 0)", "conduction_bottom_at": "zone-boundary point k = (0.5, 0.5, 0)", "least_direct_gap_eV": 1.56, "band_gap_with_spin_orbit_eV": null}, "structure": {"cell": {"a": 11.982, "c": 14.624}, "sites": [["Ba", "18e", 0.365, 0, 0.25], ["Np", "6b", 0, 0, 0], ["S", "36f", 0.0237, 0.1844, 0.4002]], "relaxed_in": "r²SCAN+rVV10", "starting_structure": "a calculated one from the Alexandria database"}, "ground_state": {"method": "r²SCAN+rVV10", "program": "dft", "energy_above_hull_meV_per_atom": 83, "band_gap_eV": 1.12, "band_gap_with_spin_orbit_eV": 1.0, "magnetic_order": "antiferromagnetic"}, "notes_on_the_results": {"notes": ["HSE06 with spin–orbit coupling isn't set up here for magnets. The change that the coupling makes in r²SCAN+rVV10 would leave a gap of 1.44 eV, but what it does to this partly filled shell there needn't hold in HSE06."]}, "run_times": {"this_property": ["HSE06 single point with band energies (20 atoms, 3×3×3 k-mesh, bands at 3 k-points, spin-polarised): 13 min on 16 vCPUs (Intel Xeon).", "PBEsol+U single point, 4 runs (20 atoms, 4 k-points, spin-polarised): 14 to 50 s each on 4 vCPUs (Intel Xeon), summing to 2.2 min.", "PBEsol+U search for the lowest filling of the orbitals (20 atoms, 4 k-points, spin-polarised, light settings): 16 s on 4 vCPUs (Intel Xeon).", "HSE06 single point (20 atoms, 3×3×3 k-mesh, spin-polarised): 7.0 min on 16 vCPUs (Intel Xeon).", "Together these used 5.6 vCPU-hours."]}}